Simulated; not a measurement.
{"reaction": "[GaMe2I]2 → 2 GaMe2I", "what": "Splitting the dimer of iododimethylgallium, in the gas", "ligands": {"Me": "methyl"}, "about": "Each species is calculated as one uncharged molecule in vacuum, in its lowest form found, whatever its form in a real solid, liquid or vapour. Molecules are chosen to fill series, and some have never been made.", "series": ["Splitting the dimer of MMe2I, in the gas", "Splitting the dimer of GaIZ2, in the gas", "Splitting the dimer of GaMe2Z, in the gas"], "method": {"program": "The DFT code, in Gaussian basis sets, with all electrons and scalar relativity (X2C).", "structures": "Shapes, conformers and spins were searched with the learned potential OrbMol-v2. The lowest few of each spin were then relaxed in PBE0-D3(BJ), which also gave the harmonic vibrations. That used x2c-TZVPPall on C and H, and the energies' basis on other atoms.", "energies": "Single points on those structures, each with a search for lower electronic states, in x2c-TZVPPall (quadruple zeta from K on) with added diffuse functions, and with no counterpoise correction. Open shells are unrestricted, and so is a singlet where that lowers it. Each species has the spin that is lowest in ωB97M-V, which is the main method. ωB97M(2) is a double hybrid.", "CCSD(T)": "On restricted Hartree–Fock orbitals, in x2c-TZVPPall, plus MP2's change on going to x2c-QZVPPall with added diffuse functions. Hf to Hg instead have cc-pwCVTZ-PP and cc-pwCVQZ-PP, with core potentials. The valence is correlated, with any shells just under it, and the rest is frozen. It isn't extrapolated to a complete basis.", "thermal_terms": "An ideal gas at 1 bar, of rigid rotors with PBE0-D3(BJ)'s unscaled harmonic vibrations. The entropy of modes under about 100 cm⁻¹ is damped by Grimme's formula. Only one conformer counts, so entropies and free energies of floppy molecules are rough. All the methods share these terms, and the spin–orbit shift.", "charges_and_bond_orders": "Intrinsic charges and spin populations come from the DFT code's own form of intrinsic atomic orbitals, and bond orders are Wiberg–Mayer indices in similar orbitals.", "spin_orbit_coupling": "Its shift is that of self-consistent two-component PBE0, in a triple-zeta basis with spin–orbit core potentials on heavy atoms. A light degenerate radical has its first-order lowering instead, and a free F, Cl or Br atom has its hydride's shift plus that lowering (an atom's from the DFT code's built-in PBE atom)."}, "check_against_measurements": "On 20 measured enthalpies of splitting dimers (halides of Li, Na, K, Al, Ga, In, Sn and Fe, and Al2Me6), ωB97M-V is off by a mean of 5 kJ/mol (3.1%), and passes the marks that were set beforehand. Its changes between like molecules are 14% off, and 28 of the 28 clear ones have the right sign. The other methods' mean errors are PBE0-D3(BJ) 3.7%, r²SCAN-D4 3.7%, ωB97M(2) 2.9%, CCSD(T) 1.5% on 12. CCSD(T)'s leaves out 2 cases with a free Cu atom or opposed spins, withheld by a rule made after this check showed that such values can be far off.", "check_of_the_search": "Of 139 random reactions that were searched again, with 2.5 times the effort and other random starts, 0 of 263 species and 2 of 32 saddles came out over 4 kJ/mol lower. The largest fall in a barrier was 41 kJ/mol (13%). The reaction enthalpies moved by a mean of 0.1 kJ/mol (0.04%). That leaves out 1 whose repeat hadn't ended.", "products_less_reactants": {"enthalpy_at_298_K_kJ_per_mol": {"ωB97M-V": 92.1, "PBE0-D3(BJ)": 97.6, "r²SCAN-D4": 93.6, "ωB97M(2)": 93.1, "CCSD(T)": 95.8}, "agreement": "The 5 values agree on its sign. They span 6 kJ/mol, or 6% of ωB97M-V's.", "its_parts_kJ_per_mol": {"ωB97M-V electronic energy": 98.5, "spin–orbit shift": -0.5, "PBE0-D3(BJ) zero-point energy": -4.8, "heating to 298 K": -1.2}, "PBE0-D3(BJ)_entropy_at_298_K_J_per_mol_K": 188, "ωB97M-V_Gibbs_energy_at_1_bar_kJ_per_mol": {"298 K": 36, "500 K": -3, "700 K": -41}, "D3(BJ)_dispersion's_part_of_PBE0's_value_kJ_per_mol": 24.5}, "ceilings_on_the_rate": {"method": "A rough ceiling, as no path was searched: the equilibrium constant, times the rate at which the two products would rejoin if every collision of hard spheres 5 Å across did so, and at most kT/h. A barrier to rejoining, a change of spin or the need to line up makes the real rate lower, perhaps by powers of ten. It's the forward rate alone, in the high-pressure limit, so a small molecule at a reactor's pressure can be far slower, and a surface far faster. The rates aren't checked against measurements, and an error of 10 kJ/mol changes one 8-fold at 300 °C. The methods share their entropies, whose error can be tenfold too, and isn't in the spread.", "200 °C": {"log10_of_the_rate_per_s": {"ωB97M-V": 9.0, "PBE0-D3(BJ)": 8.4, "r²SCAN-D4": 8.8, "ωB97M(2)": 8.9, "CCSD(T)": 8.6}, "spread_across_methods_in_powers_of_ten": 0.6, "in_ωB97M-V": {"set_by": "the products' parting", "ΔH_kJ_per_mol": 89, "log10_of_the_prefactor_of_exp(−ΔH/RT)_per_s": 18.9}}, "300 °C": {"log10_of_the_rate_per_s": {"ωB97M-V": 10.7, "PBE0-D3(BJ)": 10.2, "r²SCAN-D4": 10.6, "ωB97M(2)": 10.7, "CCSD(T)": 10.4}, "spread_across_methods_in_powers_of_ten": 0.5, "in_ωB97M-V": {"set_by": "the products' parting", "ΔH_kJ_per_mol": 88, "log10_of_the_prefactor_of_exp(−ΔH/RT)_per_s": 18.8}}, "400 °C": {"log10_of_the_rate_per_s": {"ωB97M-V": 12.0, "PBE0-D3(BJ)": 11.5, "r²SCAN-D4": 11.8, "ωB97M(2)": 11.9, "CCSD(T)": 11.7}, "spread_across_methods_in_powers_of_ten": 0.4, "in_ωB97M-V": {"set_by": "the products' parting", "ΔH_kJ_per_mol": 86, "log10_of_the_prefactor_of_exp(−ΔH/RT)_per_s": 18.6}}}, "species": [{"species": "[GaMe2I]2", "name": "iododimethylgallium dimer", "formula": "C4H12Ga2I2", "spin": "singlet", "starts_relaxed": {"by the learned potential": 48, "by DFT, until clearly higher": 1}, "in_PBE0-D3(BJ)": {"bonds_to_the_centre": [{"ligand": "Me", "count": 4, "distances_Å": {"Ga–C": 1.947}, "bond_order": 0.9, "relaxed_force_constant_N_per_m": 239, "ligand's_intrinsic_charge_e": -0.26}, {"ligand": "I", "count": 2, "binds": "bridging", "distances_Å": {"Ga–I": [2.746, 2.747]}, "sum_of_those_bonds'_orders": 1.22, "ligand's_intrinsic_charge_e": -0.12}], "angles_degrees": {"C–Ga–C": [135], "C–Ga–I": [105], "I–Ga–I": [95]}, "distance_between_the_centres_Å": 3.693, "bond_order_between_the_centres": 0.05, "centre's_charge_e": {"intrinsic": 0.64, "Bader": 1.25}, "dipole_moment_D": 0.05, "highest_filled_level_eV": -7.25, "orbital_gap_eV": 6.45, "zero_point_energy_kJ_per_mol": 384.1, "entropy_at_298_K_J_per_mol_K": 560, "strongest_harmonic_infrared_bands_[cm⁻¹,km/mol]": [[150, 55], [543, 44], [616, 44], [773, 122], [783, 186]], "atoms_Å": "Ga 0.000 0.000 0.000; C -1.486 1.109 -0.594; H -2.420 0.555 -0.520; H -1.336 1.411 -1.632; H -1.555 2.003 0.027; C 1.924 0.254 0.162; H 2.134 1.083 0.841; H 2.393 -0.648 0.552; H 2.352 0.480 -0.815; I -0.790 -1.000 2.433; Ga -1.006 -3.383 1.086; C 0.531 -4.428 1.664; H 1.443 -3.840 1.575; H 0.406 -4.731 2.705; H 0.626 -5.323 1.045; C -2.920 -3.713 0.953; H -3.110 -4.557 0.288; H -3.428 -2.834 0.560; H -3.327 -3.944 1.939; I -0.291 -2.365 -1.362"}}, {"species": "GaMe2I", "name": "iododimethylgallium", "formula": "C2H6GaI", "spin": "singlet", "starts_relaxed": {"by the learned potential": 16, "by DFT, until clearly higher": 1}, "in_PBE0-D3(BJ)": {"bonds_to_the_centre": [{"ligand": "Me", "count": 2, "distances_Å": {"Ga–C": 1.945}, "bond_order": 0.89, "relaxed_force_constant_N_per_m": 240, "ligand's_intrinsic_charge_e": -0.27}, {"ligand": "I", "count": 1, "distances_Å": {"Ga–I": 2.52}, "bond_order": 1.07, "relaxed_force_constant_N_per_m": 142, "ligand's_intrinsic_charge_e": -0.23}], "angles_degrees": {"C–Ga–C": [132], "C–Ga–I": [114]}, "centre's_charge_e": {"intrinsic": 0.76, "Bader": 1.25}, "dipole_moment_D": 2.9, "highest_filled_level_eV": -7.1, "orbital_gap_eV": 5.97, "zero_point_energy_kJ_per_mol": 189.7, "entropy_at_298_K_J_per_mol_K": 374, "strongest_harmonic_infrared_bands_[cm⁻¹,km/mol]": [[226, 32], [549, 20], [614, 36], [748, 24], [784, 108]], "atoms_Å": "Ga 0.000 0.000 0.000; C -1.935 -0.029 -0.197; H -2.359 -0.751 0.504; H -2.192 -0.361 -1.204; H -2.379 0.950 -0.017; C 1.239 1.432 0.448; H 0.726 2.382 0.599; H 1.972 1.540 -0.353; H 1.783 1.168 1.356; I 1.102 -2.231 -0.396"}}], "notes_on_the_results": {"remarks": ["The dimer is bridged by 2 I."]}, "run_times": ["search over shapes, conformers and spins, with the learned potential OrbMol-v2, 2 runs (10 to 20 atoms): 34 to 125 s each on 4 vCPUs (AMD EPYC, Intel Xeon).", "PBE0-D3(BJ) relaxations and vibrations, in the DFT code (20 atoms): 361 s on 16 vCPUs (AMD EPYC).", "single points in four functionals, with PBE0's charges and bond orders, in the DFT code (20 atoms): 135 s on 16 vCPUs (AMD EPYC).", "PBE0-D3(BJ) relaxations and vibrations, in the DFT code (10 atoms): 152 s on 4 vCPUs (AMD EPYC).", "single points in four functionals, with PBE0's charges and bond orders, in the DFT code (10 atoms): 113 s on 4 vCPUs (AMD EPYC).", "PBE0 single points without and with spin–orbit coupling, in the DFT code (20 atoms): 42 s on 8 vCPUs (AMD EPYC).", "CCSD(T) in a triple-zeta basis, and MP2 in a quadruple-zeta one, in the DFT code (20 atoms): 28 s on one H200.", "PBE0 single points without and with spin–orbit coupling, in the DFT code (10 atoms): 13 s on 4 vCPUs (AMD EPYC).", "CCSD(T) in a triple-zeta basis, and MP2 in a quadruple-zeta one, in the DFT code (10 atoms): 31 s on 16 vCPUs (AMD EPYC)."]}